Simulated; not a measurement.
{"formula": "Ba2Bi", "space_group": "Pnma", "property": "electric field gradients and quadrupole couplings", "method": {"name": "r²SCAN+rVV10", "program": "dft", "known_error": "In our tests on 74 crystals, none a known magnet or with a U, 83 quadrupole couplings lay typically 10% from the measured ones, but small ones can be far off, and in four salts with nearly degenerate d orbitals Fe's Mössbauer splittings were mostly 1.6 to 3 times too large."}, "notes": ["The gradients are for atoms at rest. Vzz is the tensor's principal value of largest size. A coupling is the size of eQVzz/h, for the isotope's tabulated quadrupole moment Q (Stone, IAEA, INDC(NDS)-0833, 2021, and for Bi arXiv:2503.19488). A site's number counts its element's sites in the structure's order. The gradients are calculated with harder PAW data than usual, which can change the gradients at elements other than Bi by about a tenth.", "Spin–orbit coupling is left out, which can move the gradients at and beside Bi. In our tests it moved some heavy elements' by next to nothing, and Bi's in Bi₂Se₃ by over half.", "The gradients are those of the magnetic state, whose order, uneven filling of the orbitals or slight distortion can give a site a gradient or an asymmetry that the structure's symmetry forbids. Where it makes a site's atoms differ, the largest is given. An NQR line leaves out the hyperfine field of that order, which would split it."], "caution": "Some of these results are doubtful; see the notes after them.", "structure": {"cell": {"a": 8.431, "b": 5.383, "c": 11.45}, "sites": [["Ba", "4c", 0.0607, 0.25, 0.1822], ["Ba", "4c", 0.1413, 0.25, 0.5609], ["Bi", "4c", 0.2177, 0.25, 0.8715]], "relaxed_in": "r²SCAN+rVV10", "starting_structure": "a calculated one from the Open Quantum Materials Database"}, "values": {"sites": {"Ba1": {"Vzz_1e21_V_per_m2": -3.48, "asymmetry": 0.08, "isotope": "137Ba", "quadrupole_coupling_size_MHz": 19.8, "highest_NQR_line_MHz": 9.93}, "Ba2": {"Vzz_1e21_V_per_m2": -11.2, "asymmetry": 0.89, "isotope": "137Ba", "quadrupole_coupling_size_MHz": 63.7, "highest_NQR_line_MHz": 35.8}, "Bi": {"Vzz_1e21_V_per_m2": 10.3, "asymmetry": 0.15, "Vzz_axis": "at 60° to its shortest bond (to Ba)", "isotope": "209Bi", "quadrupole_coupling_size_MHz": 105, "highest_NQR_line_MHz": 17.5}}}, "ground_state": {"method": "r²SCAN+rVV10", "program": "dft", "energy_above_hull_meV_per_atom": 26, "magnetic_order": "ferromagnetic", "kind_of_order_is_decided_in_this_method": false}, "notes_on_the_results": {"notes": ["Among the atoms of Bi, Vzz lies along 2 different directions.", "By Löwdin's projections, Bi's p orbital along the axis of Vzz holds 1.29 electrons, and the two across it 1.29 each on average. These counts move charge from anions to cations, so they compare only between sites with like neighbours, and to about 0.03 electron. In our tests an imbalance of under 0.2 electron followed the gradient poorly.", "At Ba1 and Ba2, a coarser mesh of k-points may change the gradient by up to a quarter, or by 0.04 × 10²¹ V/m² where it is small.", "Where the asymmetry is near 1, Vzz's sign and axis say little.", "The remaining notes are on the crystal's structure and ground state.", "Another structure of this formula, one from the Materials Project in space group I4/mmm, lies 5 meV per atom below the crystal.", "The magnetic order is undecided, since the lowest states are too close to rank with confidence. DFT often gives a metal weak moments that the real one lacks, so this one's may not be real.", "The ground state's bands, in r²SCAN+rVV10, touch or overlap only slightly, and that functional can close a real gap."]}, "run_times": {"this_property": ["r²SCAN+rVV10 single point with electric field gradients, 2 runs (12 atoms, spin-polarised, 800 eV cutoff): 2.4 min (168 k-points) and 3.5 min (360 k-points) on 16 vCPUs (Intel Xeon).", "r²SCAN+rVV10 single point (12 atoms, 180 k-points, spin-polarised): 96 s on 16 vCPUs (Intel Xeon).", "Together these used 2.0 vCPU-hours."]}}